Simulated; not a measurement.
{"formula": "V3CrPd12", "space_group": "P4/mmm", "property": "magnetic ground state among collinear orders", "method": {"name": "r²SCAN", "program": "dft", "known_error": "On metals of V to Ni other than oxides and halides in our tests, it told rightly whether a magnet has a net moment or is an antiferromagnet in 82 of 96, made strong magnets' net moments 14% too large on average, and gave moments to 13 of 22 that have no magnetic order. Its competing phases and elements may have used any of our builds. Put on one zero, their energies agreed within 0.13 meV per atom in nine of ten, but about one magnetic run in fifty ended in another state."}, "notes": ["The moments are spins alone, and a site's is that within a sphere whose radius is about 0.4 of its atom's shortest bond.", "A label such as V1 counts that element's sites, in the structure's order.", "Plain r²SCAN's moments in the antiferromagnetic metals that we tested were about right where the measured ones are large, but 1 to 2 μB too high where those are about 2 μB or less. Plain r²SCAN also gives moments, small or large, to many metals that have no magnetic order."], "caution": "Some of these results are doubtful; see the notes after them.", "structure": {"cell": {"a": 3.878, "c": 15.593}, "sites": [["V", "1a", 0, 0, 0], ["V", "2g", 0, 0, 0.2516], ["Cr", "1b", 0, 0, 0.5], ["Pd", "1c", 0.5, 0.5, 0], ["Pd", "1d", 0.5, 0.5, 0.5], ["Pd", "2h", 0.5, 0.5, 0.2484], ["Pd", "4i", 0, 0.5, 0.1244], ["Pd", "4i", 0, 0.5, 0.3721]], "relaxed_in": "r²SCAN", "starting_structure": "a calculated one from the Alexandria database"}, "values": {"magnetic_order": "antiferromagnetic", "kind_of_order_is_decided_in_this_method": true, "net_moment_μB_per_formula_unit": 0.0, "site_moments_μB": {"V1": [1.83, -1.83], "V2": [1.85, -1.85], "Cr": [3.51, -3.51]}, "list_of_orders": [{"order": "the ground state's order (spins opposed in all of the Cr–V2 pairs at 3.85 Å, all of the V1–V1 pairs at 3.87 Å and all of the V1–V2 pairs at 3.94 Å)", "energy_meV_per_magnetic_atom": -83}, {"order": "spins opposed in all of the Cr–V2 pairs at 3.85 Å, all of the V1–V1 pairs at 3.87 Å and none of the V1–V2 pairs at 3.94 Å", "energy_meV_per_magnetic_atom": -75}, {"order": "spins opposed in none of the Cr–V2 pairs at 3.85 Å, none of the V1–V1 pairs at 3.87 Å and all of the V1–V2 pairs at 3.94 Å", "energy_meV_per_magnetic_atom": -36}, {"order": "Cr opposed to V (spins opposed in all of the Cr–V2 pairs at 3.85 Å, none of the V1–V1 pairs at 3.87 Å and none of the V1–V2 pairs at 3.94 Å)", "energy_meV_per_magnetic_atom": -2.5}, {"order": "parallel spins", "energy_meV_per_magnetic_atom": 0}]}, "ground_state": {"method": "r²SCAN", "program": "dft", "energy_above_hull_meV_per_atom": 0}, "notes_on_the_results": {"notes": ["By their coarse meshes of k-points, the list's energies can be several meV off.", "Spins are opposed in all of the Cr–V2 pairs at 3.87 Å and in all of the Cr–Cr pairs at 3.88 Å.", "This is the lowest state found from 13 collinear starts. The list's distances and energies, per V or Cr atom, are from rougher runs with fewer k-points, on the structure relaxed from parallel spins. With the two compared states relaxed and with the full k-points, this state lies 85 meV per V or Cr atom below parallel spins. The list leaves out further states, from −27 up."]}}